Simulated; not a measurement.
{"formula": "K2In3GaBr6", "space_group": "C2/m", "property": "relaxed structure and formation energy", "method": {"name": "r²SCAN+rVV10", "program": "dft"}, "notes": ["A learned potential took the relaxation's first steps, and DFT finished it. No distortion of lower symmetry was looked for, except any that an order of spins or orbitals brings, so the crystal may be unstable against one.", "The hull is built from a list of measured and predicted phases of these elements, in the same method. Most of those were relaxed by a learned potential and then loosely by DFT, which in a few left the potential's cell as it was.", "A label such as In1 counts that element's sites, in the structure's order.", "The formation energy is relative to bcc K, fcc In, α-Ga and solid Br₂.", "Our list of phases has no other structure of this formula, so none was compared.", "The gap of a halide in r²SCAN+rVV10 is typically 25 to 35% too narrow, by our tests."], "values": {"formation_energy_eV_per_atom": -1.062, "energy_above_hull_meV_per_atom": 92, "cohesive_energy_eV_per_atom": 2.87, "band_gap_eV": 2.18, "gap_is_direct": false, "least_direct_gap_eV": 2.2, "density_g_per_cm3": 3.92, "volume_Å3_per_atom": 34.32, "magnetic_order": "none", "dimensions_of_bonding": 3, "is_polar": false, "nearest_neighbours_Å": {"Ga–Br": 3.08, "K–Br": 3.21, "In–Br": 3.24}, "neighbours": {"K": "6 Br (2 at 3.21, 3 at 3.24 and 1 at 3.27 Å) [KBr₆ octahedron]", "In1 and In2": "6 Br at 3.24 to 3.39 Å [InBr₆ octahedron, angles 85 to 96°]", "Ga": "6 Br (2 at 3.08 and 4 at 3.18 Å) [GaBr₆ octahedron]", "Br1": "1 Ga at 3.08 Å, 2 K at 3.21 Å and 3 In (2 at 3.27 and 1 at 3.39 Å)", "Br2": "3 K (2 at 3.24 and 1 at 3.27 Å) and 3 In (1 at 3.28 and 2 at 3.29 Å)", "Br3": "2 Ga at 3.18 Å, 3 In (1 at 3.24 and 2 at 3.32 Å) and 1 K at 3.24 Å"}, "lowest_mixture_of_other_formulas": [{"formula": "KInBr3", "space_group": "P-3", "share_of_atoms": 0.417, "formation_energy_eV_per_atom": -1.383, "structure_is_from": "the Materials Project"}, {"formula": "InBr", "space_group": "Cmcm", "share_of_atoms": 0.333, "formation_energy_eV_per_atom": -0.741, "structure_is_from": "the Materials Project"}, {"formula": "KBr", "space_group": "Fm-3m", "share_of_atoms": 0.167, "formation_energy_eV_per_atom": -1.979, "structure_is_from": "the Materials Project"}, {"formula": "Ga", "share_of_atoms": 0.083}], "energy_above_that_mixture_meV_per_atom": 92}, "structure": {"cell": {"a": 20.137, "b": 4.572, "c": 9.242, "beta": 104.54}, "sites": [["K", "4i", 0.3361, 0, 0.165], ["In", "2a", 0, 0, 0], ["In", "4i", 0.3314, 0, 0.6583], ["Ga", "2c", 0, 0, 0.5], ["Br", "4i", 0.158, 0, 0.5876], ["Br", "4i", 0.1682, 0, 0.0851], ["Br", "4i", 0.4975, 0, 0.7384]], "relaxed_in": "r²SCAN+rVV10", "before_relaxation": {"source": "a calculated one from the Alexandria database", "space_group": "C2/m", "cell": {"a": 20.481, "b": 4.685, "c": 9.397, "beta": 103.38}, "sites": [["K", "4i", 0.3345, 0, 0.1711], ["In", "2a", 0, 0, 0], ["In", "4i", 0.3335, 0, 0.6656], ["Ga", "2c", 0, 0, 0.5], ["Br", "4i", 0.1588, 0, 0.5793], ["Br", "4i", 0.1663, 0, 0.0782], ["Br", "4i", 0.499, 0, 0.7394]]}}, "notes_on_the_results": {"notes": ["Through its 6 Br, In1 shares edges with 6 In and 2 Ga, and corners with 4 Ga. Through its 6 Br, In2 shares edges with 6 In and 2 Ga, and a corner with 1 Ga. Through its 6 Br, Ga shares edges with 6 In and 2 Ga, and corners with 6 In. That count leaves out K.", "No moments survive from a start with parallel spins.", "The band gap is indirect, from a point near k = (0, 0.5, 0) to the zone-boundary point k = (1, 0, 0). The least direct gap lies at the zone-boundary point k = (1, 0, 0). Here k is in the reciprocal axes of the conventional cell."], "on_the_method": {"known_error": "On compounds with a large volume per atom in our tests, it missed measured formation enthalpies by 0.06 eV per atom and volumes by 1.7% on average. Its competing phases and elements may have used any of our builds. Put on one zero, their energies agreed within 0.13 meV per atom in nine of ten, but about one magnetic run in fifty ended in another state."}}, "run_times": {"relaxation_and_ground_state": ["The learned potential PET-MAD, first guess at the structure, which DFT may not use (12 atoms): 13 s on 4 vCPUs (Intel Xeon).", "r²SCAN+rVV10 single point (12 atoms, 25 k-points, spin-polarised): 11 s on 4 vCPUs (AMD EPYC).", "r²SCAN+rVV10 relaxation, 2 runs (12 atoms): 11 s (96 k-points, 2 steps) and 27 s (25 k-points, 11 steps) on 16 vCPUs (Intel Xeon).", "r²SCAN+rVV10 single point with band energies, 2 runs (12 atoms, 24 k-points): 14 s (bands at 75 k-points) and 16 s (bands at 56 k-points) on 16 vCPUs (Intel Xeon).", "r²SCAN+rVV10 single point with band energies (12 atoms, 24 k-points, bands at 11 k-points): 15 s on 4 vCPUs (Intel Xeon).", "Together these used 21 vCPU-minutes."]}}